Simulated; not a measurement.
{"formula": "Cs2SnP2Se6", "space_group": "P2_1/c", "property": "relaxed structure and ground state", "method": {"name": "BEEF-vdW", "program": "VASP 6.6.1", "in_general": "The crystal is relaxed with density functional theory in VASP, a plane-wave PAW code, using BEEF-vdW, a nonlocal van der Waals functional that was trained on molecules, solids and surfaces, with spin. DFT starts from a learned potential's guess (PET-MAD or PET-OMat) where that lies near the starting structure, and from the starting structure too where the guess goes far. A few collinear magnetic orders are tried wherever a moment survives, and the relaxation keeps the starting symmetry unless such an order lowers it. All this is at 0 K, for perfectly ordered crystals, without zero-point energy, spin–orbit coupling or a Hubbard U. VASP gives the energies, forces and stresses, and our own optimiser moves the atoms and the cell, with the stress corrected for the finite cutoff."}, "values": {"volume_Å3_per_atom": 36.64, "density_g_per_cm3": 3.79, "formation_energy_eV_per_atom": -0.643, "band_gap_eV": 1.83, "least_direct_gap_eV": 1.83, "magnetic_order": "none"}, "structure": {"cell": {"a": 10.556, "b": 13.545, "c": 11.311, "beta": 94.65}, "sites": [["Cs", "4e", 0.1239, 0.1676, 0.1034], ["Cs", "4e", 0.3442, 0.6556, 0.8441], ["Sn", "4e", 0.2735, 0.0159, 0.7327], ["P", "4e", 0.0216, 0.0388, 0.4131], ["P", "4e", 0.4695, 0.5773, 0.4672], ["Se", "4e", 0.0034, 0.576, 0.7717], ["Se", "4e", 0.1353, 0.6486, 0.1187], ["Se", "4e", 0.2092, 0.1059, 0.4372], ["Se", "4e", 0.2563, 0.5708, 0.4596], ["Se", "4e", 0.4474, 0.1876, 0.9101], ["Se", "4e", 0.4718, 0.0928, 0.2149]], "relaxed_in": "BEEF-vdW", "starting_structure": "a measured one from the Crystallography Open Database", "before_relaxation": {"space_group": "P2_1/c", "cell": {"a": 10.23, "b": 12.99, "c": 10.95, "beta": 94.53}, "sites": [["Cs", "4e", 0.114, 0.1658, 0.0978], ["Cs", "4e", 0.3426, 0.6563, 0.8407], ["Sn", "4e", 0.2774, 0.0184, 0.7303], ["P", "4e", 0.022, 0.0396, 0.4123], ["P", "4e", 0.4707, 0.5792, 0.4663], ["Se", "4e", 0.0004, 0.5792, 0.7695], ["Se", "4e", 0.1366, 0.6526, 0.1178], ["Se", "4e", 0.2126, 0.1068, 0.4346], ["Se", "4e", 0.2551, 0.5718, 0.4591], ["Se", "4e", 0.4426, 0.1911, 0.9076], ["Se", "4e", 0.4643, 0.094, 0.217]]}}, "measured": ["Measured at 293 K: a = 10.230 Å, b = 12.990 Å, c = 10.950 Å and β = 94.53° (Haynes et al., Journal of the American Chemical Society, 2017; COD 4131436). The relaxed volume is 11.1% larger. In the measured cell, the relaxed fractional coordinates put every atom within 0.12 Å of its measured place."], "notes_on_the_results": {"notes": ["Relaxed Cs₂SnP₂Se₆: space group P2_1/c, 44 atoms in the primitive cell, 36.64 Å³ per atom, 3.79 g/cm³", "Neighbours: Cs1 has 11 Se at 3.75 to 4.52 Å [1 more Se at 5.06 Å]. Cs2 has 10 Se at 3.78 to 4.52 Å [2 more Se at 5.19 to 5.27 Å]. Sn has 4 Se at 2.84 to 3.08 Å [SnSe₄, all to one side, with angles of 75 to 163°; 2 more Se at 3.49 to 3.57 Å]. P1 and P2 have 3 Se at 2.17 to 2.25 Å and 1 P at 2.30 to 2.31 Å. Se1, Se2 and Se4 have 1 P at 2.23 to 2.25 Å, 1 Sn at 2.84 to 3.03 Å (P–Se–Sn 81 to 85°) and 4 Cs at 3.78 to 4.52 Å. Se3 and Se5 have 1 P at 2.17 to 2.18 Å and 3 Cs at 3.75 to 4.21 Å. Se6 has 1 P at 2.21 Å, 1 Sn at 3.08 Å (P–Se–Sn 80°) and 3 Cs (1 at 3.92, 1 at 3.95 and 1 at 4.00 Å). The shortest Cs–P distance is 4.06 Å.", "Formation energy: −0.643 eV per atom, from bcc Cs (space group Im-3m), grey Sn (space group Fd-3m), black P (space group Cmce; measured enthalpies usually start from red P or else from white P, which lies higher) and trigonal Se (space group P3_121).", "Magnetism: no moments survive from a start with parallel spins.", "Band gap (BEEF-vdW): 1.83 eV, direct, at Γ. The valence bands are as high at a point near k = (0.18, 0, 0.11), to within 0.01 eV. Here k is in the reciprocal axes of the conventional cell."]}, "run_times": {"this_calculation": ["The learned potential PET-MAD, first guess at the structure, which DFT may not use (44 atoms): 12 s on 4 vCPUs (AMD EPYC).", "VASP, BEEF-vdW single point (44 atoms, 4 k-points, spin-polarised, light settings): 7.1 min on 32 vCPUs (AMD EPYC).", "The learned potential PET-OMat, finite-difference Hessian to precondition DFT's relaxation, 2 runs (44 atoms): 15 to 18 s each on 4 vCPUs (AMD EPYC).", "VASP, BEEF-vdW relaxation, 2 runs (44 atoms): 20 min (4 k-points, 4 steps) and 20 min (16 k-points, 3 steps) on 32 vCPUs (Intel Xeon).", "VASP, BEEF-vdW single point with band energies (44 atoms, 8 k-points, bands at 54 k-points): 55 min on 32 vCPUs (Intel Xeon).", "Together these used 55 vCPU-hours."]}}